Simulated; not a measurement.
{"material": "amorphous SiO₂/largely crystalline HfO₂ with an oxide layer of 50% Rb and 50% Tb", "family": "dipole layers between amorphous silica and largely crystalline hafnia", "design": {"dopant": "Rb", "codopant": "Tb", "share": 50}, "added_cations_1e14_per_cm2": {"Rb": 3.63, "Tb": 3.63}, "method": "Learned potentials made this structure. NEP89 quenched the two films, and PET-MAD relaxed them, and then, with every mass set to 25 u, melted the middle of the stack at 5000 K, held it at 3200 K for 4.5 ps, cooled it to 1400 K in 9 ps and then to 100 K, and relaxed it. r²SCAN in our DFT code at 500 eV (PAW, Γ point, dipole correction) then relaxed it for up to 12 steps, towards 0.12 eV/Å. Atoms tagged 0 stayed where the potentials put them, and those tagged 2 moved as one body. The undoped stacks' and crystalline oxides' values were calculated beforehand in our DFT code, with the same PAW files. A threshold shift is the vacuum step of a blank, which is the same stack with a layer of HfO₂, less this stack's. The learned potential is poor for open 4f shells, so it melted Y in place of Tb, and only the DFT relaxation tells the two apart. There Tb is trivalent, with its 4f electrons held in the core, so their levels are left out of the gap.", "check_against_measurements": "This method missed its check: for six elements, differences between mean shifts were 0.32 V off, where 0.25 was allowed and predicting no change gives 0.44. That supports a large change's direction, and not its size. The other quantities are unchecked. No measured shift was compared for Rb. No measured shift was compared for Tb.", "limits": "There is no silicon channel, gate metal or fixed charge, and the layer was put at the interface by hand. The potentials have no explicit long-range electrostatics. PET-MAD's energies favour large dipoles more than r²SCAN's do, so it probably exaggerates differences between layers. The slab's free faces can set its gap. The melt's height is fixed by an assumed volume for each oxide, which the added thickness mostly repeats.", "note": "This is one small glass. Its step scatters from glass to glass by 0.6 to 1.2 V, depending on the layer, so only the mean of many is a prediction. A state's shares are as our DFT code divides it among the atoms, and another division would give other shares.", "caution": "Some of these results are doubtful; see the notes after them.", "zero_of_the_shifts": "The blank only adds HfO₂ to HfO₂, which should shift nothing, yet its vacuum step lies 0.26 ± 0.05 V from that of the stack with no layer, for an unknown cause. So the zero of these shifts is unsure by about that much, and those from the blank were mostly more negative than the measured ones.", "threshold_shift_of_all_cells_V": {"mean": -1.155, "standard_error": 0.095, "cells": 125, "mean_from_the_stack_with_no_layer": -0.887}, "r2SCAN": {"vacuum_step_hafnia_less_silica_eV": -0.583, "slab_gap_eV": 4.041, "highest_filled_state_shares": {"Si": 0.01, "O": 0.94, "Hf": 0.02, "Rb": 0.0, "Tb": 0.03}, "lowest_empty_state_shares": {"Si": 0.06, "O": 0.58, "Hf": 0.09, "Rb": 0.17, "Tb": 0.09}, "threshold_shift_V": -1.439, "largest_force_left_eV_per_angstrom": 0.096, "dopants": {"Rb": {"effective_coordination_number": 6.07, "oxygen_bond_angstrom": 3.037, "share_of_its_oxygens_on_Si": 0.65, "share_of_its_oxygens_on_Hf": 0.35}, "Tb": {"effective_coordination_number": 5.19, "oxygen_bond_angstrom": 2.27, "share_of_its_oxygens_on_Si": 0.33, "share_of_its_oxygens_on_Hf": 0.6}}, "Si_O_Si_bridges": 45, "oxygens_on_one_Si": 6, "O_O_bonds": 0}, "structure_from_the_learned_potentials": {"cell_angstrom": [10.5, 10.5, 29.0], "elements": "Si O O Si O O Si O O O O O O O O O O O Si Si O Si O O O O Si Si O O Si O O Si Si O Si O Si Si O O O O Si Si O O O O O O O Si Si O O O Si Si Si O O Si O O O Si O O O Si O Hf Hf O Hf O O O Hf O O Hf O O O O O O Hf Hf Hf O O O O Hf O Hf Hf O O Hf Hf O O Hf O Hf Hf O Hf O Hf O Hf O O O O O Hf O O Hf O O O Hf O O O O O O O O O O O Hf O Hf Rb Tb O O O O O Rb Tb O Rb Rb Tb O Tb O", "tags": "1101100101110010011011110110010001000101000001111001001000110110100010101112221221122122211212112222111212211222211211112211221211212112212211121111111111111111", "positions_angstrom": [[4.242, 10.072, 11.37], [3.22, 6.69, 9.638], [6.627, 9.704, 5.24], [9.561, 1.933, 11.676], [9.493, 3.272, 12.602], [6.718, 4.893, 7.434], [4.509, 2.993, 8.147], [5.887, 2.904, 9.007], [7.6, 8.615, 7.532], [0.313, 0.998, 12.237], [6.249, 6.644, 11.874], [8.182, 1.045, 11.726], [5.556, 5.339, 5.097], [1.045, 4.351, 5.758], [4.128, 9.881, 9.761], [8.348, 3.036, 8.097], [1.243, 9.675, 5.371], [7.24, 4.734, 10.074], [1.843, 7.151, 10.412], [0.204, 8.68, 6.147], [4.635, 8.692, 12.129], [7.043, 10.443, 11.393], [2.936, 0.218, 12.061], [0.406, 6.888, 9.574], [4.457, 6.346, 7.216], [7.212, 9.134, 12.375], [6.0, 8.024, 12.765], [7.862, 9.688, 6.317], [9.864, 2.401, 6.06], [1.213, 4.353, 10.485], [4.021, 10.445, 8.257], [7.293, 3.114, 5.649], [2.915, 6.08, 5.124], [0.884, 3.013, 9.72], [3.371, 5.82, 8.279], [4.822, 3.277, 6.568], [7.117, 3.914, 8.678], [9.344, 9.104, 9.753], [1.555, 5.878, 6.013], [7.475, 6.126, 10.914], [3.652, 4.265, 8.696], [3.831, 10.454, 5.136], [1.917, 5.953, 7.594], [3.85, 1.557, 8.346], [6.113, 4.17, 6.095], [1.894, 1.466, 11.864], [7.611, 7.243, 9.756], [10.094, 5.319, 13.971], [6.995, 9.898, 9.857], [1.891, 1.73, 5.989], [5.171, 9.845, 7.275], [1.907, 1.832, 10.276], [8.015, 0.734, 6.805], [0.844, 2.901, 6.494], [8.78, 4.704, 13.201], [9.223, 9.119, 5.639], [2.683, 10.059, 7.421], [0.941, 3.118, 8.107], [0.263, 8.487, 9.273], [7.864, 8.715, 9.155], [2.395, 0.167, 5.934], [1.813, 6.778, 11.935], [7.366, 4.381, 13.79], [8.362, 2.306, 6.626], [1.568, 8.831, 10.203], [4.749, 7.971, 5.217], [0.517, 7.113, 5.756], [4.431, 6.442, 5.602], [8.713, 5.809, 11.903], [0.293, 8.938, 7.754], [9.906, 2.391, 10.173], [5.069, 9.499, 5.676], [8.942, 7.271, 16.485], [6.242, 2.045, 19.719], [8.91, 0.323, 18.384], [3.682, 9.108, 22.084], [4.799, 7.36, 22.373], [6.164, 0.357, 23.845], [10.277, 7.384, 20.265], [3.68, 5.613, 22.084], [4.797, 0.359, 22.37], [2.595, 4.187, 16.682], [7.722, 2.599, 18.539], [7.462, 9.102, 23.473], [3.682, 2.111, 22.082], [7.922, 5.482, 18.741], [8.932, 5.606, 22.084], [6.208, 2.103, 21.886], [8.607, 0.353, 23.895], [2.302, 7.517, 19.886], [9.231, 7.191, 18.431], [2.214, 9.107, 23.477], [1.551, 5.612, 19.876], [3.358, 3.861, 23.896], [10.085, 9.137, 18.311], [5.291, 3.87, 20.035], [8.606, 3.851, 23.894], [4.796, 3.862, 22.37], [8.611, 7.355, 23.901], [7.459, 2.102, 23.471], [3.574, 0.356, 18.716], [5.394, 6.938, 17.316], [2.453, 5.357, 14.378], [2.211, 2.109, 23.472], [3.57, 7.666, 18.22], [0.915, 3.859, 23.846], [8.933, 9.102, 22.084], [1.024, 9.156, 19.781], [2.343, 9.357, 18.132], [10.051, 7.354, 22.376], [10.047, 3.854, 22.371], [0.962, 9.098, 21.893], [7.462, 5.603, 23.473], [10.22, 0.35, 20.26], [6.172, 9.131, 19.784], [3.363, 7.361, 23.903], [1.05, 2.025, 19.765], [7.441, 0.278, 19.749], [2.272, 2.686, 12.817], [4.965, 0.358, 20.289], [6.21, 9.101, 21.889], [6.17, 7.355, 23.847], [3.604, 3.578, 18.244], [2.317, 3.698, 19.893], [6.165, 3.857, 23.845], [2.211, 5.61, 23.476], [4.921, 1.871, 18.208], [0.958, 2.103, 21.888], [7.513, 8.213, 18.675], [9.282, 3.874, 18.34], [6.209, 5.604, 21.888], [2.634, 7.015, 16.613], [0.959, 5.603, 21.891], [10.285, 3.796, 20.169], [0.285, 5.703, 18.281], [3.357, 0.36, 23.895], [8.931, 2.102, 22.081], [9.821, 3.983, 16.5], [0.92, 7.354, 23.852], [0.916, 0.359, 23.846], [4.935, 9.356, 18.169], [5.863, 5.614, 18.914], [5.182, 7.34, 20.069], [10.047, 0.353, 22.371], [1.059, 1.868, 15.608], [1.35, 4.759, 12.633], [5.3, 4.412, 17.354], [5.551, 0.578, 11.641], [6.005, 7.808, 14.351], [10.195, 1.903, 18.203], [2.253, 0.356, 20.216], [7.003, 2.531, 15.777], [4.061, 5.661, 15.759], [2.365, 1.852, 18.11], [5.128, 3.526, 11.931], [10.171, 8.419, 12.801], [7.038, 8.343, 16.368], [7.906, 10.354, 16.756], [0.795, 5.527, 15.964], [3.501, 5.627, 18.873]]}, "structure_after_r2SCAN": {"cell_angstrom": [10.5, 10.5, 29.0], "elements": "Si O O Si O O Si O O O O O O O O O O O Si Si O Si O O O O Si Si O O Si O O Si Si O Si O Si Si O O O O Si Si O O O O O O O Si Si O O O Si Si Si O O Si O O O Si O O O Si O Hf Hf O Hf O O O Hf O O Hf O O O O O O Hf Hf Hf O O O O Hf O Hf Hf O O Hf Hf O O Hf O Hf Hf O Hf O Hf O Hf O O O O O Hf O O Hf O O O Hf O O O O O O O O O O O Hf O Hf Rb Tb O O O O O Rb Tb O Rb Rb Tb O Tb O", "tags": "1101100101110010011011110110010001000101000001111001001000110110100010101112221221122122211212112222111212211222211211112211221211212112212211121111111111111111", "positions_angstrom": [[4.228, 10.024, 11.355], [3.214, 6.692, 9.634], [6.627, 9.704, 5.24], [9.547, 1.86, 11.649], [9.467, 3.22, 12.543], [6.718, 4.893, 7.434], [4.509, 2.993, 8.147], [5.888, 2.903, 8.998], [7.6, 8.615, 7.532], [0.303, 0.944, 12.218], [6.216, 6.587, 11.81], [8.171, 0.973, 11.733], [5.556, 5.339, 5.097], [1.045, 4.351, 5.758], [4.124, 9.859, 9.746], [8.348, 3.036, 8.097], [1.243, 9.675, 5.371], [7.256, 4.708, 10.072], [1.828, 7.136, 10.405], [0.204, 8.68, 6.147], [4.604, 8.628, 12.084], [7.024, 10.38, 11.397], [2.916, 0.148, 12.045], [0.399, 6.874, 9.553], [4.457, 6.346, 7.216], [7.176, 9.056, 12.362], [5.956, 7.943, 12.719], [7.862, 9.688, 6.317], [9.864, 2.401, 6.06], [1.206, 4.293, 10.432], [4.021, 10.445, 8.257], [7.293, 3.114, 5.649], [2.915, 6.08, 5.124], [0.867, 2.944, 9.703], [3.371, 5.82, 8.279], [4.822, 3.277, 6.568], [7.117, 3.914, 8.678], [9.338, 9.094, 9.749], [1.555, 5.878, 6.013], [7.48, 6.099, 10.893], [3.652, 4.265, 8.696], [3.831, 10.454, 5.136], [1.917, 5.953, 7.594], [3.85, 1.557, 8.346], [6.113, 4.17, 6.095], [1.881, 1.394, 11.828], [7.628, 7.217, 9.74], [10.052, 5.244, 13.939], [6.979, 9.862, 9.854], [1.891, 1.73, 5.989], [5.171, 9.845, 7.275], [1.877, 1.745, 10.237], [8.015, 0.734, 6.805], [0.844, 2.901, 6.494], [8.747, 4.639, 13.161], [9.223, 9.119, 5.639], [2.683, 10.059, 7.421], [0.941, 3.118, 8.107], [0.255, 8.475, 9.273], [7.863, 8.695, 9.152], [2.395, 0.167, 5.934], [1.775, 6.739, 11.919], [7.316, 4.298, 13.702], [8.362, 2.306, 6.626], [1.56, 8.813, 10.197], [4.749, 7.971, 5.217], [0.517, 7.113, 5.756], [4.431, 6.442, 5.602], [8.706, 5.78, 11.894], [0.293, 8.938, 7.754], [9.892, 2.306, 10.141], [5.069, 9.499, 5.676], [8.914, 7.08, 16.37], [6.226, 1.806, 19.588], [8.901, 0.13, 18.279], [3.653, 8.874, 21.95], [4.771, 7.126, 22.239], [6.136, 0.123, 23.711], [10.25, 7.149, 20.13], [3.652, 5.379, 21.951], [4.768, 0.124, 22.236], [2.608, 3.965, 16.547], [7.726, 2.35, 18.433], [7.434, 8.868, 23.34], [3.653, 1.877, 21.949], [7.902, 5.237, 18.604], [8.904, 5.372, 21.951], [6.18, 1.869, 21.753], [8.578, 0.118, 23.762], [2.274, 7.285, 19.768], [9.203, 6.961, 18.309], [2.186, 8.873, 23.344], [1.528, 5.382, 19.76], [3.329, 3.626, 23.763], [10.053, 8.915, 18.195], [5.277, 3.632, 19.904], [8.578, 3.617, 23.761], [4.768, 3.627, 22.237], [8.583, 7.12, 23.768], [7.431, 1.868, 23.337], [3.554, 0.128, 18.587], [5.38, 6.711, 17.222], [2.462, 5.207, 14.278], [2.183, 1.875, 23.339], [3.56, 7.438, 18.124], [0.887, 3.625, 23.713], [8.905, 8.868, 21.95], [0.998, 8.925, 19.648], [2.327, 9.121, 18.014], [10.022, 7.12, 22.242], [10.018, 3.62, 22.238], [0.934, 8.863, 21.76], [7.433, 5.369, 23.34], [10.194, 0.129, 20.123], [6.148, 8.908, 19.664], [3.335, 7.127, 23.77], [1.037, 1.804, 19.638], [7.409, 0.04, 19.618], [2.282, 2.624, 12.752], [4.932, 0.128, 20.155], [6.182, 8.866, 21.756], [6.141, 7.12, 23.713], [3.597, 3.353, 18.121], [2.3, 3.469, 19.767], [6.137, 3.623, 23.711], [2.183, 5.375, 23.343], [4.918, 1.633, 18.073], [0.93, 1.868, 21.755], [7.483, 7.948, 18.59], [9.27, 3.651, 18.206], [6.181, 5.37, 21.755], [2.633, 6.788, 16.523], [0.931, 5.369, 21.757], [10.264, 3.566, 20.038], [0.258, 5.468, 18.165], [3.329, 0.126, 23.761], [8.902, 1.868, 21.947], [9.81, 3.752, 16.366], [0.892, 7.12, 23.718], [0.887, 0.125, 23.712], [4.941, 9.135, 18.028], [5.852, 5.386, 18.813], [5.143, 7.118, 19.946], [10.019, 0.119, 22.238], [1.074, 1.712, 15.497], [1.288, 4.693, 12.582], [5.301, 4.182, 17.242], [5.535, 0.52, 11.65], [5.926, 7.664, 14.287], [10.204, 1.685, 18.066], [2.23, 0.126, 20.082], [6.989, 2.334, 15.673], [4.106, 5.455, 15.659], [2.358, 1.63, 17.985], [5.099, 3.562, 11.926], [10.169, 8.302, 12.966], [6.991, 8.155, 16.292], [7.896, 10.157, 16.656], [0.816, 5.345, 15.886], [3.484, 5.394, 18.752]]}, "notes_on_the_results": {"known_limit": "Where our DFT code holds a lanthanide's 4f shell in the core, it uses pslibrary's PAW files with an added f projector. That projector was set by agreement with VASP, so a repeat in VASP isn't wholly independent. "}, "run_times": ["melt and quench of 2 cells with the learned potential PET-MAD, 64 runs (160 atoms): 2,003 to 4,885 s each on 4 vCPUs (AMD EPYC, Intel Xeon).", "r²SCAN relaxation in our DFT code, 125 runs (160 atoms): 117 to 984 s each on 16 vCPUs (AMD EPYC, Intel Xeon).", "HSE06 single point in our DFT code, 4 runs (160 atoms): 508 to 634 s each on 16 vCPUs (AMD EPYC)."]}